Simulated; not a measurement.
{"formula": "LaZnSbO", "space_group": "P4/nmm", "property": "lattice thermal conductivity", "of": {"temperature_K": 600}, "method": {"name": "the phonons' Boltzmann equation with three-phonon, four-phonon and isotope scattering, and wave-like tunnelling between branches, on forces from r²SCAN", "program": "The DFT code, phono3py 4.13 and FourPhonon 1.3, with our own scripts for the force constants", "known_error": "In our test of r²SCAN near 300 K on 7 crystals with such strongly damped phonons, it was typically a factor of 1.4 from the measured value, and mostly too low."}, "notes": ["The crystal is taken as perfectly ordered, and any mixing of its elements on one kind of site, as in a solid solution, would usually lower the conductivity, and greatly if their masses differ widely.", "The conductivity is a mean over directions, for the perfect lattice as it is at 0 K, whether or not that survives to this temperature.", "The force constants were fitted to the forces in 90 randomly displaced supercells, without the long-range forces of Born charges, for which the crystal's gap in r²SCAN is too narrow.", "The strongest bonds set the cubic forces' share, which says little of a loosely held atom.", "The carriers' medians are weighted by the heat that each mode carries, and that of the free path needn't be the product of the other two. These medians follow whichever modes still carry the heat, so more scattering can raise them.", "The carriers' speed along a direction is only its part that way, and the figures that name no direction are of the mean.", "Branches are counted from the lowest at each wavevector.", "The phonons' mesh has 1,183 wavevectors, and a listed mode's share of the heat is that of all its equivalent wavevectors together. The modes nearest Γ also stand for the longer waves that the mesh misses, so their shares, and those of the lowest frequencies, depend on the mesh. The four-phonon rates are sampled at random, so the lifetime and share of a mode that is scattered mostly that way can be far off.", "Tunnelling between branches is in the conductivity, and is left out of the shares of the heat and of the medians.", "The grains' walls are taken to scatter every phonon. The values by axis within one grain have the bulk crystal's tunnelling.", "Wavevectors q are in the reciprocal axes of the conventional cell.", "The values leave out spin–orbit coupling.", "The remaining notes are on the crystal's structure and ground state.", "With spin–orbit coupling a gap in r²SCAN is usually too narrow, so it needn't be nearer the real one than the gap without."], "caution": "Some of these results are doubtful; see the notes after them.", "structure": {"origin_choice": 2, "cell": {"a": 4.228, "c": 9.602}, "sites": [["La", "2c", 0.25, 0.25, 0.3796], ["Zn", "2a", 0.75, 0.25, 0], ["Sb", "2c", 0.25, 0.25, 0.8226], ["O", "2b", 0.75, 0.25, 0.5]], "relaxed_in": "r²SCAN", "starting_structure": "a calculated one from the Materials Project"}, "values": {"conductivity_W_per_m_K": 1.8, "conductivity_by_axis_W_per_m_K": {"a": 2.3, "b": 2.3, "c": 0.69}, "isotopically_pure_conductivity_W_per_m_K": 1.8, "conductivity_in_100_nm_grains_W_per_m_K": 1.5, "conductivity_by_axis_within_one_100_nm_grain_W_per_m_K": {"a": 2.0, "b": 2.0, "c": 0.54}, "frequency_below_which_heat_is_carried_in_100_nm_grains_cm-1": {"50%": 61, "90%": 329}, "percent_of_heat_by_the_lowest_three_branches_in_100_nm_grains": 47, "lattice_thermal_diffusivity_mm2_per_s": 0.94, "isochoric_heat_capacity_MJ_per_m3_K": 1.89, "heat_carriers": {"median_free_path_nm": 6.1, "median_speed_km_per_s": 2.1, "median_lifetime_ps": 3.3, "percent_of_heat_capacity_that_carries_half_the_heat": 3.0}, "heat_carriers_along_the_best_direction": {"median_speed_km_per_s": 1.8, "median_lifetime_ps": 3.0, "percent_of_heat_capacity_that_carries_half_the_heat": 2.2}, "heat_carriers_along_the_worst_direction": {"median_speed_km_per_s": 1.3, "median_lifetime_ps": 7.7, "percent_of_heat_capacity_that_carries_half_the_heat": 0.32}, "frequency_below_which_heat_is_carried_cm-1": {"50%": 52, "90%": 316}, "percent_of_heat_by_frequency_cm-1": {"0 to 50": 47, "50 to 100": 31, "100 to 150": 3, "150 to 200": 2, "200 to 250": 0, "250 to 300": 3, "300 to 350": 8, "350 to 400": 3, "over 400": 3}, "percent_of_heat_by_branch": {"1": 14, "2": 18, "3": 23, "4": 7, "5": 8, "6": 3, "7 to 24": 27}, "modes_that_carry_the_most_heat": [{"branch": 3, "at": "q = (1/13, 0, 0)", "equivalent_wavevectors": 4, "frequency_cm-1": 28, "speed_km_per_s": 4.4, "lifetime_ps": 33, "percent_of_heat": 6.6}, {"branch": 3, "at": "q = (1/13, 0, 1/7)", "equivalent_wavevectors": 8, "frequency_cm-1": 31, "speed_km_per_s": 4.2, "lifetime_ps": 11, "percent_of_heat": 3.1}, {"branch": 3, "at": "q = (0, 0, 1/7)", "equivalent_wavevectors": 2, "frequency_cm-1": 15, "speed_km_per_s": 3.1, "lifetime_ps": 66, "percent_of_heat": 2.4}, {"branch": 2, "at": "q = (1/13, 1/13, 0)", "equivalent_wavevectors": 4, "frequency_cm-1": 24, "speed_km_per_s": 2.6, "lifetime_ps": 33, "percent_of_heat": 1.9}, {"branch": 2, "at": "q = (1/13, 1/13, 1/7)", "equivalent_wavevectors": 8, "frequency_cm-1": 25, "speed_km_per_s": 2.6, "lifetime_ps": 20, "percent_of_heat": 1.9}, {"branch": 2, "at": "q = (1/13, 0, 0)", "equivalent_wavevectors": 4, "frequency_cm-1": 13, "speed_km_per_s": 2.1, "lifetime_ps": 38, "percent_of_heat": 1.7}, {"branch": 1, "at": "q = (1/13, 0, 1/7)", "equivalent_wavevectors": 8, "frequency_cm-1": 13, "speed_km_per_s": 1.6, "lifetime_ps": 37, "percent_of_heat": 1.6}, {"branch": 2, "at": "q = (1/13, 0, 1/7)", "equivalent_wavevectors": 8, "frequency_cm-1": 15, "speed_km_per_s": 2.0, "lifetime_ps": 20, "percent_of_heat": 1.3}], "heat_capacity_weighted_anharmonic_linewidth_percent_of_frequency": 5.8, "cubic_forces_at_classical_thermal_displacements_percent_of_harmonic": 27, "four_phonon_percent_of_heat_carrying_phonons_scattering": 21, "tunnelling_percent_of_conductivity": 9}, "ground_state": {"method": "r²SCAN", "program": "dft", "energy_above_hull_meV_per_atom": 0, "magnetic_order": "none"}, "notes_on_the_results": {"notes": ["The conductivity would be 27% higher without four-phonon scattering, and 2% lower in the relaxation-time approximation.", "Our own correction for the longest sound waves, which phono3py's mesh samples poorly, gives 9% of the conductivity.", "Tunnelling isn't calculated again for the mean values without four-phonon scattering, with one isotope of each element and in grains, but is held at 0.17 W/(m K).", "By the fitted force constants, the lowest optical mode at Γ is 47 cm⁻¹, moving the atoms mostly perpendicular to c, with 69% of its kinetic energy on Sb and 28% on Zn; and the lowest mode of the waves that double the cell, at Z, is 19 cm⁻¹, moving the atoms mostly perpendicular to c, with 56% of its kinetic energy on La and 30% on Sb. Under 40 cm⁻¹ the fit can be off by tens of cm⁻¹, and can hide a weak instability.", "At 600 K its phonons are strongly damped. Heat then also shifts their frequencies, which is left out, and can change the value by a third or more.", "A separate calculation of its harmonic spectrum, by frozen waves, found no imaginary mode at its own wavevectors.", "The remaining notes are on the crystal's structure and ground state.", "In r²SCAN, a gap as narrow as this crystal's is often half the real one, or less."]}, "run_times": {"this_property": ["Drawing of randomly displaced supercells: 1 s on 4 vCPUs (AMD EPYC).", "r²SCAN single point, 94 runs: from 14 s (32 atoms, 3×3×3 k-mesh) to 80 s (40 atoms, 4×4×4 k-mesh) on 16 vCPUs (AMD EPYC), summing to 45 min.", "phono3py and FourPhonon, phonon Boltzmann transport with three-phonon scattering and randomly sampled four-phonon processes, after a fit of force constants to given forces (8 atoms, 1,183 three-phonon q-points): 2.0 min on 16 vCPUs (Intel Xeon).", "Together these used 13 vCPU-hours."]}}